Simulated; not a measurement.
{"formula": "BaMn2P2", "space_group": "I4/mmm", "property": "magnetocrystalline anisotropy and orbital moments", "method": {"name": "r²SCAN with spin–orbit coupling, in the projected form, by second variation", "program": "dft", "known_error": "On insulators with first-row d³ or high-spin d⁵ ions in our tests, it missed the measured anisotropy by up to 0.35 meV per magnetic atom. On eight of those in the DFT code, second variation missed by up to 0.13 meV, which was half of that crystal's measured value, and gave the wrong sign for one with a tiny anisotropy. r²SCAN has no unique form for spins that can tilt. On 60 random magnets with small cells, in the DFT code but with older PAW data and coarser k-meshes, the spin–orbit part in its multicollinear form, which we trust less, differed from the projected form's by a median of 21%, and had the other sign for 6. In the projected form, second variation came within 10% of self-consistent runs for 56 of the 58 of those that had both."}, "notes": ["In the calculated order, spins are opposed in all of the Mn–Mn pairs at 2.85 Å and in none at 4.04 Å. The real crystal's pattern can be another.", "The anisotropy is for 0 K, and includes the dipolar energy. We haven't tested the orbital moments against measurements.", "The remaining notes are on the crystal's structure and ground state.", "r²SCAN can choose the wrong magnetic order, or give one to a crystal that really has none."], "caution": "Some of these results are doubtful; see the notes after them.", "structure": {"cell": {"a": 4.036, "c": 13.072}, "sites": [["Ba", "2a", 0, 0, 0], ["Mn", "4d", 0, 0.5, 0.25], ["P", "4e", 0, 0, 0.3545]], "relaxed_in": "r²SCAN", "starting_structure": "a calculated one from the Materials Project"}, "values": {"anisotropy_constant_MJ_per_m3": 0.35, "anisotropy_energy_meV_per_magnetic_atom": 0.12, "easy_axis": "c", "direction_is_clear_of_the_known_error": false, "orbital_moments_μB": {"spins along c": {"Mn": 0.007}, "spins along a": {"Mn": 0.007}}}, "measured": ["The measured direction of the moments is along c, down to 2 K, by magnetic susceptibility, on a single crystal (Jacobs and Pandey, arXiv:2402.06432, 2024).", "A measured direction is that of the real order, which may not be the calculated one, and can change with temperature."], "ground_state": {"method": "r²SCAN", "program": "dft", "energy_above_hull_meV_per_atom": 0, "magnetic_order": "antiferromagnetic"}, "notes_on_the_results": {"notes": ["Spin–orbit coupling is added to the collinear state by second variation. In r²SCAN the spin moments within atomic spheres are Mn ±3.71 μB. Without spin–orbit coupling, and on a rough k-mesh, the gap is about 0.5 eV.", "The easy axis comes out as c. Spins at right angles to it, along a, cost 0.117 meV per magnetic atom more, so K = 0.353 MJ/m³, to within about 0.008 from the k-points and their smearing. In our tests on insulators semilocal functionals have missed by as much as this K, so which direction is easiest is in some doubt.", "In meV per magnetic atom, the energy along a less that along c is made of +0.049 from spin–orbit coupling in second variation and +0.068 from the dipolar fields between the atoms (without a sample's shape). Half the change in each element's spin–orbit energy is Ba −0.003, Mn +0.047, P +0.004. That splits what two elements cause together equally between them, and would add up to the first part if second order were exact.", "Orbital moments are means over a site's atoms, projected on orthogonalised (Löwdin) atomic orbitals, in second variation, and positive where parallel to the atom's spin.", "The dipolar part is summed over the spin density of the run without spin–orbit coupling. It leaves out each atom's field on itself, taking an atom to be all the points that lie nearest to it. With touching spheres as the atoms, it would be +0.072 meV per magnetic atom, in place of +0.068.", "In its projected form, r²SCAN sees the spin density only along the direction that is being tested, so a tilt of the spins away from that direction has no exchange field.", "The finest k-mesh has 3,969 points, with a smearing of 0.05 eV. The directions are compared by their free energies at that smearing. The PAW data and the cutoff, of 528 eV, are the defaults of the DFT code.", "The remaining notes are on the crystal's structure and ground state.", "Without a U, the gap in r²SCAN of a compound with moments on an open d shell can be several times too narrow."]}, "run_times": {"this_property": ["r²SCAN single point (5 atoms, 147 k-points, spin-polarised): 12 s on 4 vCPUs (Intel Xeon).", "NumPy and SciPy, dipolar sum over the spin density: 3 s on 4 vCPUs (Intel Xeon).", "r²SCAN single point with force-theorem magnetic anisotropy, continued from the converged state, 2 runs (5 atoms, 147 k-points, spin-polarised): 83 s (1,176-point k-mesh for the non-self-consistent bands) and 2.3 min (3,969-point k-mesh for the non-self-consistent bands) on 4 vCPUs (Intel Xeon).", "Together these used 16 vCPU-minutes."]}}